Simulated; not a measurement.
{"formula": "Zr6In2ON", "space_group": "I4/mmm", "property": "Bader charges", "method": {"name": "r²SCAN, with Bader's analysis of the density", "program": "our DFT code", "known_error": "In our tests on over 100 crystals, our DFT code's and VASP's mean charges of an element differed by 0.01 e in the median, and by about 0.3 e at most, in perchlorates, where our DFT code's match a calculation with all the electrons."}, "notes": ["A Bader charge is not an oxidation state: in a salt it's usually smaller, and in an alloy it also counts how the atoms share the space.", "Our own script averages the atoms' charges, and gives any maximum of the density on a bond between two like atoms of a non-metal or metalloid to those atoms.", "Electrons between the atoms, as in an electride, count as an atom's unless the density has a maximum there."], "structure": {"cell": {"a": 6.22, "c": 9.484}, "sites": [["Zr", "4e", 0, 0, 0.2519], ["Zr", "8h", 0.2515, 0.2515, 0], ["In", "4d", 0, 0.5, 0.25], ["O", "2a", 0, 0, 0], ["N", "2b", 0, 0, 0.5]], "relaxed_in": "r²SCAN", "starting_structure": "a calculated one from the Alexandria database"}, "values": {"mean_charges_e": {"Zr": 1.07, "In": -1.39, "O": -1.55, "N": -2.06}, "mean_basin_volumes_Å3": {"Zr": 17.3, "In": 28.6, "O": 10.5, "N": 12.1}}, "ground_state": {"method": "r²SCAN", "program": "our DFT code", "energy_above_hull_meV_per_atom": 101, "magnetic_order": "none"}, "run_times": {"this_property": ["Our DFT code, r²SCAN single point with Bader charges (10 atoms, 8×8×8 k-mesh): 22 s on 4 vCPUs (AMD EPYC)."]}}